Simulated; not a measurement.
{"formula": "NiPd4Se8", "space_group": "R-3m", "property": "band gap", "method": {"name": "HSE06, without phonons or spin–orbit coupling", "program": "dft", "known_error": "In our tests HSE06 left no gap in two magnets that are measured to have one of about 1 eV or more."}, "notes": ["The calculation keeps the crystal's symmetry, so it could miss a gap that needs orbitals or charges to order, or atoms to pair.", "Spin–orbit coupling, which is left out, can open a gap in a partly filled 4d or 5d shell.", "The remaining notes are on the crystal's structure and ground state.", "Without a U, r²SCAN can turn an insulating sulfide or selenide with moments into a metal, as r²SCAN did GaV₄S₈ in our tests, though most such metals had no gap in HSE06 either.", "r²SCAN can give a metal moments that are too large, or that the real one lacks, and can choose the wrong order."], "structure": {"cell": {"a": 7.38, "c": 17.577}, "sites": [["Ni", "3a", 0, 0, 0], ["Pd", "3b", 0, 0, 0.5], ["Pd", "9d", 0.5, 0, 0.5], ["Se", "6c", 0, 0, 0.2429], ["Se", "18h", 0.1569, 0.8431, 0.0871]], "relaxed_in": "r²SCAN", "starting_structure": "a calculated one from the Alexandria database"}, "values": {"band_gap_eV": 0.0}, "ground_state": {"method": "r²SCAN", "program": "dft", "energy_above_hull_meV_per_atom": 67, "band_gap_eV": 0.0, "magnetic_order": "ferrimagnetic"}, "notes_on_the_results": {"notes": ["It isn't counted as a half-metal in HSE06: the minority spin has a gap of 0.26 eV, but the Fermi level lies at or beyond its lower edge."]}, "run_times": {"this_property": ["HSE06 single point with band energies (13 atoms, 4×4×4 k-mesh, bands at 4 k-points, spin-polarised): 3.4 min on 16 vCPUs (Intel Xeon).", "HSE06 single point with band energies (13 atoms, 4×4×4 k-mesh, bands at 4 k-points, spin-polarised): 2.0 min on 32 vCPUs (Intel Xeon).", "PBEsol+U single point, 6 runs (13 atoms, 2×2×2 k-mesh, spin-polarised): 10 to 23 s each on 4 vCPUs (Intel Xeon), summing to 96 s.", "PBEsol+U search for the lowest filling of the orbitals (13 atoms, 2×2×2 k-mesh, spin-polarised, light settings): 4.3 min on 4 vCPUs (Intel Xeon).", "Together these used 2.4 vCPU-hours."]}}